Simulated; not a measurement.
{"formula": "BaCrSn2F8", "space_group": "P-1", "property": "lattice thermal conductivity", "of": {"temperature_K": 300}, "method": {"name": "the phonons' Boltzmann equation with three-phonon, four-phonon and isotope scattering but none by spins, and wave-like tunnelling between branches, on forces from r²SCAN+U+rVV10", "program": "The DFT code, phono3py 4.13 and FourPhonon 1.3, with our own scripts for the force constants", "known_error": "In our test of r²SCAN near 300 K on 7 crystals with such strongly damped phonons, it was typically a factor of 1.4 from the measured value, and mostly too low. None of those was a metal or a magnet, or held hydrogen."}, "notes": ["The crystal is taken as perfectly ordered, and any mixing of its elements on one kind of site, as in a solid solution, would usually lower the conductivity, and greatly if their masses differ widely.", "The conductivity is a mean over directions, for the perfect lattice as it is at 0 K, whether or not that survives to this temperature.", "The force constants were fitted to the forces in 70 randomly displaced supercells, with Born charges found by perturbation theory with PBEsol+U, on the crystal as relaxed in that, with a U of 2.8 eV on Cr.", "The forces are those of the antiferromagnetic state that was calculated, at 0 K. Heat that the spins carry is left out, and so is their scattering of phonons. That scattering would lower the lattice's part, above all where the spins are disordered. In our test at 300 K, MnF₂, MnO and MnTe, and NiO and Fe₂O₃ with a U, came out at 0.7 to 1.4 times their measured conductivities, but Cr₂O₃ at 3.4 times.", "The strongest bonds set the cubic forces' share, which says little of a loosely held atom.", "The carriers' medians are weighted by the heat that each mode carries, and that of the free path needn't be the product of the other two. These medians follow whichever modes still carry the heat, so more scattering can raise them.", "Branches are counted from the lowest at each wavevector.", "The phonons' mesh has 819 wavevectors, and a listed mode's share of the heat is that of all its equivalent wavevectors together. The modes nearest Γ also stand for the longer waves that the mesh misses, so their shares, and those of the lowest frequencies, depend on the mesh.", "Tunnelling between branches is in the conductivity, and is left out of the shares of the heat and of the medians.", "The heat capacity and the diffusivity too are the vibrations' alone.", "Wavevectors q are in the reciprocal axes of the conventional cell.", "The values leave out spin–orbit coupling.", "The remaining notes are on the crystal's structure and ground state.", "In our tests on five chlorides and bromides, the gap in r²SCAN with a U was up to 1.5 eV too narrow. We have tested no fluoride, whose gap may be several eV too narrow.", "r²SCAN+U+rVV10 can choose the wrong magnetic order, or give one to a crystal that really has none."], "caution": "Some of these results are doubtful; see the notes after them.", "structure": {"cell": {"a": 4.199, "b": 6.333, "c": 7.556, "alpha": 79.88, "beta": 68.04, "gamma": 87.25}, "sites": [["Ba", "1a", 0, 0, 0], ["Cr", "1b", 0, 0, 0.5], ["Sn", "2i", 0.3545, 0.4952, 0.2651], ["F", "2i", 0.2227, 0.8522, 0.6679], ["F", "2i", 0.1153, 0.404, 0.8117], ["F", "2i", 0.2984, 0.8655, 0.2792], ["F", "2i", 0.5243, 0.7009, -0.0297]], "relaxed_in": "r²SCAN+U+rVV10 (U = 1 eV on Cr)", "starting_structure": "a calculated one from the Alexandria database"}, "values": {"conductivity_W_per_m_K": 1.4, "conductivity_by_axis_W_per_m_K": {"a": 1.6, "b": 1.3, "c": 1.4}, "principal_conductivities_W_per_m_K": [0.93, 1.5, 1.7], "isotopically_pure_conductivity_W_per_m_K": 1.4, "conductivity_in_100_nm_grains_W_per_m_K": 1.2, "conductivity_by_axis_within_one_100_nm_grain_W_per_m_K": {"a": 1.4, "b": 1.1, "c": 1.2}, "frequency_below_which_heat_is_carried_in_100_nm_grains_cm-1": {"50%": 45, "90%": 232}, "percent_of_heat_by_the_lowest_three_branches_in_100_nm_grains": 65, "lattice_thermal_diffusivity_mm2_per_s": 0.56, "isochoric_heat_capacity_MJ_per_m3_K": 2.43, "heat_carriers": {"median_free_path_nm": 7.5, "median_speed_km_per_s": 1.9, "median_lifetime_ps": 3.7, "percent_of_heat_capacity_that_carries_half_the_heat": 1.1}, "frequency_below_which_heat_is_carried_cm-1": {"50%": 40, "90%": 205}, "percent_of_heat_by_frequency_cm-1": {"0 to 50": 61, "50 to 100": 20, "100 to 150": 6, "150 to 200": 3, "200 to 250": 2, "250 to 300": 3, "over 300": 5}, "percent_of_heat_by_branch": {"1": 24, "2": 26, "3": 20, "4": 4, "5": 2, "6": 2, "7 to 36": 22}, "modes_that_carry_the_most_heat": [{"branch": 3, "at": "q = (0, 0, 1/7)", "equivalent_wavevectors": 2, "frequency_cm-1": 28, "speed_km_per_s": 4.0, "lifetime_ps": 13, "percent_of_heat": 2.5}, {"branch": 2, "at": "q = (1/13, 0, 1/13)", "equivalent_wavevectors": 2, "frequency_cm-1": 13, "speed_km_per_s": 2.3, "lifetime_ps": 36, "percent_of_heat": 2.1}, {"branch": 3, "at": "q = (0, 1/9, 0)", "equivalent_wavevectors": 2, "frequency_cm-1": 21, "speed_km_per_s": 3.5, "lifetime_ps": 15, "percent_of_heat": 1.9}, {"branch": 2, "at": "q = (0, 1/9, 0)", "equivalent_wavevectors": 2, "frequency_cm-1": 12, "speed_km_per_s": 2.2, "lifetime_ps": 31, "percent_of_heat": 1.5}, {"branch": 3, "at": "q = (0, 1/9, 1/7)", "equivalent_wavevectors": 2, "frequency_cm-1": 36, "speed_km_per_s": 4.0, "lifetime_ps": 7.6, "percent_of_heat": 1.3}, {"branch": 1, "at": "q = (0, 0, 1/7)", "equivalent_wavevectors": 2, "frequency_cm-1": 10, "speed_km_per_s": 1.9, "lifetime_ps": 29, "percent_of_heat": 1.2}, {"branch": 3, "at": "q = (1/13, 0, 1/13)", "equivalent_wavevectors": 2, "frequency_cm-1": 25, "speed_km_per_s": 3.7, "lifetime_ps": 8.0, "percent_of_heat": 1.2}, {"branch": 2, "at": "q = (0, 1/9, 1/7)", "equivalent_wavevectors": 2, "frequency_cm-1": 20, "speed_km_per_s": 2.3, "lifetime_ps": 19, "percent_of_heat": 1.1}], "heat_capacity_weighted_anharmonic_linewidth_percent_of_frequency": 8.0, "cubic_forces_at_classical_thermal_displacements_percent_of_harmonic": 22, "four_phonon_percent_of_heat_carrying_phonons_scattering": 13, "tunnelling_percent_of_conductivity": 33}, "ground_state": {"method": "r²SCAN+U+rVV10", "program": "dft", "energy_above_hull_meV_per_atom": 74, "magnetic_order": "antiferromagnetic"}, "notes_on_the_results": {"notes": ["The direction of the lowest principal value lies 38° from the normal to a and c.", "The conductivity would be 11% higher without four-phonon scattering, and unchanged in the relaxation-time approximation.", "Our own correction for the longest sound waves, which phono3py's mesh samples poorly, gives 8% of the conductivity.", "The grains' walls are taken to scatter every phonon. The conductivity in grains includes 0.44 W/(m K) of tunnelling, which was calculated again with the walls' scattering added to the modes' widths. The values by axis within one grain include tunnelling.", "Tunnelling isn't calculated again for the mean values without four-phonon scattering and with one isotope of each element, but is held at 0.44 W/(m K).", "By the fitted force constants, the lowest optical mode at Γ is 65 cm⁻¹, moving the atoms mostly along a, with 95% of its kinetic energy on Sn; and the lowest mode of the waves that double the cell, at q = (0, 0, 1/2), is 26 cm⁻¹, with 46% of its kinetic energy on Sn, 31% on Ba and 23% on F. Under 40 cm⁻¹ the fit can be off by tens of cm⁻¹, and can hide a weak instability. A mode can be low because its atoms are heavy, so these shares needn't show which atom is held most loosely.", "At 300 K its phonons are strongly damped. Heat then also shifts their frequencies, which is left out, and can change the value by a third or more.", "A separate calculation of its harmonic spectrum, by frozen waves, found no imaginary mode at its own wavevectors.", "The remaining notes are on the crystal's structure and ground state.", "The crystal's relaxation moved far from the starting structure.", "The crystal's strongest bonds, judged by their lengths, formed layers before its relaxation, and now form a three-dimensional network."]}, "run_times": {"this_property": ["Drawing of randomly displaced supercells: 2 s on 4 vCPUs (AMD EPYC).", "r²SCAN+U+rVV10 single point, 74 runs (spin-polarised): from 17 s (96 atoms, 2 k-points) to 91 s (120 atoms, 6 k-points) on 16 vCPUs (AMD EPYC), summing to 53 min.", "PBEsol+U single point, 3 runs (24 atoms, spin-polarised): from 10 s (36 k-points) to 25 s (112 k-points) on 16 vCPUs (AMD EPYC), summing to 46 s.", "PBEsol+U single point, 2 runs (24 atoms, 18 k-points, spin-polarised, light settings): 14 to 15 s each on 4 vCPUs (AMD EPYC).", "PBEsol+U search for the lowest filling of the orbitals, 2 runs (24 atoms, 8 k-points, spin-polarised, light settings): 13 to 14 s each on 4 vCPUs (AMD EPYC).", "PBEsol+U relaxation (24 atoms, 36 k-points, spin-polarised, 7 steps): 21 s on 16 vCPUs (AMD EPYC).", "PBEsol+U single point with band energies, 2 runs (24 atoms, 112 k-points, spin-polarised): 32 s (bands at 31 k-points) and 35 s (bands at 126 k-points) on 16 vCPUs (AMD EPYC).", "PBEsol+U DFPT permittivity and Born charges with their ground state (24 atoms, 45 k-points, further k-points of its own for the field's response, spin-polarised): 67 s on 16 vCPUs (AMD EPYC).", "phono3py and FourPhonon, phonon Boltzmann transport with three-phonon scattering and randomly sampled four-phonon processes, after a fit of force constants to given forces (12 atoms, 819 three-phonon q-points): 10 min on 16 vCPUs (AMD EPYC).", "Together these used 18 vCPU-hours."]}}